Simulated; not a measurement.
{"formula": "BaPdAuIn2", "space_group": "P4/nmm", "property": "optical response and colour of a metal", "method": {"name": "r²SCAN", "program": "dft", "known_error": "In our tests on 21 metals, its reflectance near 633 nm missed the measured one by 4 percentage points in the median, but by 19 to 28 in copper, TiN and AuAl₂, and in an earlier test by 38 in VN."}, "notes": ["The spectrum is that of independent particles, without local fields or spin–orbit coupling. The free electrons' damping isn't calculated, but taken as 0.1 eV. The transitions between bands are smeared by 0.1 eV, and their lifetimes, which would smooth peaks and dips, are left out.", "A reflectance is a flat surface's at normal incidence, and the colour is that of its mirror reflection in daylight. They and ε are means over polarisations. The film is free-standing and has that mean ε, and the sunlight is AM1.5G. The sphere is far smaller than the wavelength, and a value for a range is a mean over photon energy.", "r²SCAN puts the filled d bands of Au too high, so any transitions from them begin too low, in a true metal by some tenths of an eV.", "The lowest plasmon is taken as the first energy at which ε₁ rises through zero with an ε₂ under 2, or under 5 if that zero is sharp. The strongest peak of energy loss can lie far higher. Over 8 eV ε₁ often grazes zero, so the plasmon can be many eV wide, and another zero could have counted. Its energy hasn't been tested against measurement."], "structure": {"origin_choice": 2, "cell": {"a": 4.823, "c": 10.995}, "sites": [["Ba", "2c", 0.25, 0.25, 0.2385], ["Pd", "2a", 0.75, 0.25, 0], ["Au", "2c", 0.25, 0.25, 0.6369], ["In", "2b", 0.75, 0.25, 0.5], ["In", "2c", 0.25, 0.25, 0.8909]], "relaxed_in": "r²SCAN", "starting_structure": "a calculated one from the Open Quantum Materials Database"}, "values": {"unscreened_plasma_energy_of_free_electrons_eV": 4.39, "least_unscreened_plasma_energy_over_polarisations_eV": 3.17, "polarisation_of_plasmon_and_onset": "across c", "lowest_plasmon_eV": 9.98, "interband_onset_eV": null, "reflectance_percent": {"450 nm": 49, "550 nm": 66, "633 nm": 70, "650 nm": 71}, "permittivity_at_633_nm": {"ε1": -13, "ε2": 14}, "interband_ε2": {"0.5 eV": 63, "0.75 eV": 56, "1 eV": 40, "1.25 eV": 25, "1.5 eV": 21, "2 eV": 13, "3 eV": 5.6, "5 eV": 5.1}, "plasmonic_quality_−ε1/ε2_at_633_nm": 0.92, "colour_CIELAB": {"L*": 85, "a*": 0, "b*": 13, "C*": 13}, "sunlight_absorbed_by_an_opaque_piece_percent": 34, "daylight_through_a_10_nm_film_percent": 38, "width_of_hyperbolic_range_eV": 0.0, "absorption_of_a_small_sphere_in_water_um2_per_um3": {"400 to 700 nm": 29, "700 to 1350 nm": 4.8}, "mean_interband_ε2_from_800_to_2500_nm": 41}, "ground_state": {"method": "r²SCAN", "program": "dft", "energy_above_hull_meV_per_atom": 2, "magnetic_order": "none"}, "notes_on_the_results": {"notes": ["The free electrons' plasma energy is 4.39 eV (4.9 across c and 3.2 along c). The plasmon is given for light polarised across c, where the crystal conducts best. With the transitions between bands, the lowest plasmon lies at 9.98 eV, where that polarisation's ε₁ rises through zero and ε₂, with the free electrons' part, is 1.3.", "Up to 8 eV, the mean ε₂ of the transitions between bands has a local peak of 7.2 at 4.4 eV. For light polarised across c, the ε₂ of the transitions between bands is already over 1 at 0.3 eV, the lowest energy that is looked at, so no onset is given. A clear window, in which it stays under 1 just above the plasmon, is looked for only where the plasmon lies under 5 eV.", "The absorption of a small sphere of it in water has no strong, clear peak between 0.5 and 5 eV, but rises to 84 μm² per μm³ by 5 eV. The sphere's plasmon needs ε₁ near −3.5 and a small ε₂.", "From 2.93 eV to 4.43 eV, ε₁ is negative for one polarisation and positive for another, and that is the widest of several such stretches. But to count as hyperbolic it has to be larger in size than ε₂ in both, and no such range is 0.05 eV wide. Within that stretch it comes nearest at 3.52 eV, where ε is −2.2 + 4.6i across c and 2.4 + 7.0i along c."]}, "run_times": {"this_property": ["r²SCAN single point with independent-particle optics (10 atoms, 256 k-points, 128-point k-mesh for the optics, 167 bands, k·p interpolation between the k-points): 2.5 min on 4 vCPUs (AMD EPYC)."]}}